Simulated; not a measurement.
{"formula": "C12H11Br2NO2", "space_group": "P-1", "property": "relaxed structure and formation energy", "method": {"name": "r²SCAN+rVV10", "program": "dft", "known_error": "On molecular and organic crystals with hydrogen in our tests, none with a Hubbard U, it put 14 formation energies 0.1 eV per atom below their measured enthalpies, and made volumes 5% too small, on average. Its competing phases and elements may have used any of our builds. Put on one zero, their energies agreed within 0.13 meV per atom in nine of ten, but about one magnetic run in fifty ended in another state."}, "notes": ["The hull is built from a list of measured and predicted phases of these elements, in the same method. Most of those were relaxed by a learned potential and then loosely by DFT, which in a few left the potential's cell as it was.", "The formation energy leaves out zero-point energy, which matters with so much hydrogen, and in our tests those of compounds rich in N–H bonds lay 0.06 to 0.19 eV per atom below their measured enthalpies.", "The cohesive energy is relative to free atoms, and not to free molecules.", "An organic compound can lie far above the hull and still keep, since its bonds change only over high barriers.", "The groups are judged by their atoms' distances, and leave out bonds to metals.", "A label such as C1 counts that element's sites, in the structure's order.", "The formation energy is relative to graphite, H₂ molecules, O₂ molecules, N₂ molecules and solid Br₂.", "Our list of phases has no other structure of this formula, so none was compared.", "In a crystal of molecules, the gap in r²SCAN+rVV10 was typically 35 to 45% narrower than by G₀W₀ in our tests."], "structure": {"cell": {"a": 7.241, "b": 7.599, "c": 11.144, "alpha": 92.63, "beta": 99.4, "gamma": 103.56}, "sites": [["C", "2i", 0.0999, 0.2881, 0.1792], ["C", "2i", 0.1706, 0.48, 0.2157], ["C", "2i", 0.1903, 0.3512, 0.9842], ["C", "2i", 0.1998, 0.2751, 0.871], ["C", "2i", 0.22, 0.1284, 0.6319], ["C", "2i", 0.2403, 0.6053, 0.1396], ["C", "2i", 0.2512, 0.5384, 0.0191], ["C", "2i", 0.2771, 0.3872, 0.7853], ["C", "2i", 0.2887, 0.0897, 0.5146], ["C", "2i", 0.3055, 0.8047, 0.1747], ["C", "2i", 0.3231, 0.6506, 0.9316], ["C", "2i", 0.3355, 0.5771, 0.8195], ["H", "2i", 0.0621, 0.0937, 0.6191], ["H", "2i", 0.1437, 0.1299, 0.8491], ["H", "2i", 0.2435, 0.9443, 0.4867], ["H", "2i", 0.2186, 0.8774, 0.1154], ["H", "2i", 0.2291, 0.1609, 0.4407], ["H", "2i", 0.2944, 0.8385, 0.2686], ["H", "2i", 0.2674, 0.0437, 0.7013], ["H", "2i", 0.3362, 0.4068, 0.6146], ["H", "2i", 0.3694, 0.7964, 0.9526], ["H", "2i", 0.4463, 0.1315, 0.5285], ["H", "2i", 0.4554, 0.8551, 0.1635], ["O", "2i", 0.029, 0.1704, 0.2395], ["O", "2i", 0.1146, 0.2331, 0.062], ["N", "2i", 0.2977, 0.318, 0.6762], ["Br", "2i", 0.1577, 0.5441, 0.38], ["Br", "2i", 0.4348, 0.7325, 0.7045]], "relaxed_in": "r²SCAN+rVV10", "before_relaxation": {"source": "a measured one from the Crystallography Open Database", "space_group": "P-1", "cell": {"a": 7.579, "b": 7.684, "c": 11.261, "alpha": 93.63, "beta": 98.29, "gamma": 102.63}, "sites": [["C", "2i", 0.1005, 0.2886, 0.1787], ["C", "2i", 0.1637, 0.48, 0.2146], ["C", "2i", 0.1917, 0.3514, 0.9864], ["C", "2i", 0.2056, 0.2766, 0.8743], ["C", "2i", 0.2252, 0.1281, 0.6345], ["C", "2i", 0.231, 0.6008, 0.142], ["C", "2i", 0.2489, 0.5355, 0.0224], ["C", "2i", 0.2792, 0.3845, 0.7908], ["C", "2i", 0.2831, 0.0925, 0.5148], ["C", "2i", 0.2902, 0.7994, 0.18], ["C", "2i", 0.3197, 0.6442, 0.9371], ["C", "2i", 0.3355, 0.5712, 0.8261], ["H", "2i", 0.0925, 0.101, 0.6252], ["H", "2i", 0.1655, 0.1534, 0.8547], ["H", "2i", 0.23, 0.9702, 0.4834], ["H", "2i", 0.2361, 0.8632, 0.1195], ["H", "2i", 0.242, 0.1709, 0.4595], ["H", "2i", 0.251, 0.8247, 0.2552], ["H", "2i", 0.2695, 0.0515, 0.6913], ["H", "2i", 0.348, 0.38, 0.628], ["H", "2i", 0.3565, 0.7677, 0.9561], ["H", "2i", 0.4142, 0.1137, 0.5251], ["H", "2i", 0.4213, 0.8366, 0.1894], ["O", "2i", 0.033, 0.1746, 0.2375], ["O", "2i", 0.1172, 0.2336, 0.0627], ["N", "2i", 0.2998, 0.3167, 0.6806], ["Br", "2i", 0.1446, 0.5421, 0.3774], ["Br", "2i", 0.4361, 0.7241, 0.7148]]}}, "values": {"formation_energy_eV_per_atom": -0.169, "energy_above_hull_meV_per_atom": 248, "cohesive_energy_eV_per_atom": 4.87, "band_gap_eV": 2.22, "gap_is_direct": true, "least_direct_gap_eV": 2.22, "density_g_per_cm3": 2.05, "volume_Å3_per_atom": 10.46, "magnetic_order": "none", "covalent_groups_of_non_metals_per_formula_unit": {"C12H11Br2NO2": 1}, "dimensions_of_bonding": 0, "is_polar": false, "nearest_neighbours_Å": {"H–N": 1.01, "C–H": 1.08, "C–O": 1.21, "C–N": 1.35, "C–C": 1.37, "C–Br": 1.9}, "neighbours": {"C1": "2 O at 1.21 and 1.38 Å and 1 C at 1.44 Å", "C2 and C12": "2 C at 1.37 to 1.44 Å (123 to 124° apart) and 1 Br at 1.90 Å", "C3": "1 O at 1.36 Å and 2 C at 1.38 and 1.40 Å", "C4 and C11": "1 H at 1.08 Å and 2 C at 1.37 to 1.41 Å (C–C–C 120 to 121°)", "C5": "2 H at 1.09 and 1.10 Å (106° apart), 1 N at 1.45 Å and 1 C at 1.51 Å (N–C–C 110°)", "C6 and C7": "3 C at 1.37 to 1.49 Å", "C8": "1 N at 1.35 Å and 2 C at 1.41 and 1.42 Å", "C9 and C10": "3 H at 1.09 Å and 1 C at 1.49 to 1.51 Å", "H1, H2, H3, H4, H5, H6, H7, H9, H10 and H11": "1 C at 1.08 to 1.10 Å", "H8": "1 N at 1.01 Å, facing 1 Br at 2.52 Å (N–H···Br 113°)", "O1": "1 C at 1.21 Å", "O2": "2 C at 1.36 and 1.38 Å (123° apart)", "N": "1 H at 1.01 Å and 2 C at 1.35 and 1.45 Å (C–N–C 123°)", "Br1 and Br2": "1 C at 1.90 Å"}, "lowest_mixture_of_other_formulas": [{"formula": "C", "share_of_atoms": 0.411}, {"formula": "NH4Br", "space_group": "P-43m", "share_of_atoms": 0.214, "formation_energy_eV_per_atom": -0.6, "structure_is_from": "the Materials Project"}, {"formula": "(H3O)Br·2H2O", "space_group": "Cc", "share_of_atoms": 0.196, "formation_energy_eV_per_atom": -0.978, "structure_is_from": "the Materials Project"}, {"formula": "CH4", "space_group": "I-43m", "share_of_atoms": 0.089, "formation_energy_eV_per_atom": -0.258, "structure_is_from": "the Materials Project"}, {"formula": "(H3O)Br", "space_group": "R3m", "share_of_atoms": 0.089, "formation_energy_eV_per_atom": -0.827, "structure_is_from": "the Materials Project"}], "energy_above_that_mixture_meV_per_atom": 248}, "measured": ["Measured at an unlisted temperature: a = 7.579 Å, b = 7.684 Å, c = 11.261 Å, α = 93.63°, β = 98.29° and γ = 102.63° (Zhang et al., Acta Crystallographica E, 2012; COD 2234410). The relaxed volume is 7.0% smaller. In the measured cell, the relaxed fractional coordinates put every atom but H within 0.14 Å of its measured place, and every H within 0.43 Å. A measured place of H is often rough, above all where it was found with X-rays, which hardly see H and put it too near the atom that it is bonded to."], "notes_on_the_results": {"notes": ["DFT reaches this structure both by itself and after a learned potential has taken the relaxation's first steps. No distortion of lower symmetry was looked for, except any that an order of spins or orbitals brings, so the crystal may be unstable against one.", "Its volume ends 7% smaller than in the measured structure from which it began. The calculation leaves out thermal and zero-point expansion.", "The strongest bonds, judged by their lengths, form separate C₁₂H₁₁O₂NBr₂ groups, and the shortest contact between those is H–H at 2.25 Å. Between atoms other than H it is C–O at 3.11 Å.", "No moments survive from a start with parallel spins.", "The band gap is direct, at the zone-boundary point k = (0.5, 0, 0). Here k is in the reciprocal axes of the conventional cell."]}, "run_times": {"relaxation_and_ground_state": ["The learned potential PET-MAD, first guess at the structure, which DFT may not use (56 atoms): 57 s on 4 vCPUs (AMD EPYC).", "r²SCAN+rVV10 single point, 2 runs (56 atoms, 18 k-points, spin-polarised): 13 to 14 s each on 16 vCPUs (AMD EPYC).", "r²SCAN+rVV10 relaxation, 4 runs (56 atoms): from 11 s (18 k-points, 2 steps) to 31 s (18 k-points, 14 steps) on 16 vCPUs, summing to 91 s.", "r²SCAN+rVV10 single point with band energies, 2 runs (56 atoms, 18 k-points): 10 s (bands at 15 k-points) and 37 s (bands at 108 k-points) on 16 vCPUs (AMD EPYC).", "Together these used 48 vCPU-minutes."]}}